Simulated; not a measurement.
{"formula": "Ca3In2Ga4", "space_group": "C2/m", "property": "plasma frequency and Fermi velocity", "method": {"name": "r²SCAN", "program": "The DFT code and BoltzTraP2 26.3.1", "known_error": "In our tests on 28 metals, its plasma frequencies missed the measured ones by 13% in the median and were mostly too high, most of all in the magnets Fe and FeSn, at 1.7 and 2.6 times the measured."}, "notes": ["BoltzTraP2 interpolated the bands from 845 irreducible k-points. The sums over the Fermi surface are at 300 K, without spin–orbit coupling. The plasma frequency is Drude's, unscreened. All electrons are taken to have one mean free path λ, which isn't calculated. Correlations that make electrons heavier are left out."], "caution": "The crystal's structure or ground state is in some doubt; see the notes after the results.", "structure": {"cell": {"a": 11.184, "b": 4.496, "c": 8.947, "beta": 107.75}, "sites": [["Ca", "2a", 0, 0, 0], ["Ca", "4i", 0.3636, 0, 0.3143], ["In", "4i", 0.3431, 0, 0.6859], ["Ga", "4i", 0.0906, 0, 0.4369], ["Ga", "4i", 0.2861, 0, 0.9601]], "relaxed_in": "r²SCAN", "starting_structure": "a calculated one from the Alexandria database"}, "values": {"plasma_frequency_eV": 3.25, "rms_fermi_velocity_1e5_m_per_s": 5.06, "resistivity_times_mean_free_path_1e-16_ohm_m2": 25.2, "lowest_plasma_frequency_eV": 2.43, "highest_plasma_frequency_eV": 3.7, "resistivity_times_mean_free_path_along_best_axis_1e-16_ohm_m2": 20.0, "resistivity_times_mean_free_path_along_worst_axis_1e-16_ohm_m2": 41.3}, "ground_state": {"method": "r²SCAN", "program": "dft", "energy_above_hull_meV_per_atom": 69, "magnetic_order": "none"}, "notes_on_the_results": {"notes": ["The plasma frequency is 3.70 eV along b, 3.47 at 3° from a and 2.43 at 3° from the normal to the ab plane, with a root mean square of 3.25. On their own k-mesh, these sums have 0.37 states per eV and atom at the Fermi level.", "The resistivity times λ is 20.0 × 10⁻¹⁶ Ω m² along b, 22.3 at 9° from a and 41.3 at 9° from the normal to the ab plane, with a harmonic mean of 25.2.", "The remaining notes are on the crystal's structure and ground state.", "Another structure of this formula, one from the Materials Project in space group P3m1, lies 34 meV per atom below the crystal."]}, "run_times": {"this_property": ["r²SCAN single point with band energies, 5 runs (9 atoms, 240 k-points): from 20 s (bands at 320 k-points) to 30 s (bands at 128 k-points) on 16 vCPUs, summing to 2.0 min.", "BoltzTraP2, band interpolation and Boltzmann transport, 3 runs (9 atoms): from 5 s (5 bands, 128 irreducible k-points) to 7 s (6 bands, 264 irreducible k-points) on 4 vCPUs (AMD EPYC), summing to 18 s.", "Together these used 33 vCPU-minutes."]}}